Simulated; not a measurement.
{"property": "how strain changes a hop's barrier", "host": "bcc W", "formula": "W", "defect": "Ru on a site of W paired with a vacancy of W", "symbol": "Ru_W–v_W", "method": "Plane-wave PAW DFT, in a supercell of 128 sites with 4×4×4 k-points, Methfessel–Paxton smearing of 0.2 eV and the defect's own symmetry, at 0 K and without vibrations, dispersion or spin–orbit coupling. The starts are the lowest form and the highest saddle of the lowest path for long-range travel that a search with elastic bands had found in r²SCAN, without strain and with an older build. That path keeps the vacancy within 4.5 Å of the guest. PBEsol relaxed the atoms to 0.005 eV/Å without strain, and to 0.01 at each strain of the series. The saddle, to twice those forces, came from a minimum-mode search on 2×2×2 k-points that tested its curvature and order once but not its ends, and was mostly followed by relaxations across that mode and our own Newton steps along it. r²SCAN and RPBE each moved the atoms again, without strain. Each method has its own lattice and elastic constants, and its cutoff's middle is 390 eV in PBEsol, 450 eV in r²SCAN and 390 eV in RPBE. Each relaxed cell was searched for lower electronic states of that symmetry. A strained one starts from the unstrained structure and magnetic order, so another form may come lower under strain. Dipoles come from the stress less the perfect supercell's, averaged over the defect's own symmetry.", "known_error": "This kind missed its check against measurements. The main methods missed five measured migration volumes, all small and four of them in metals, by 93% of their mean size on average, and one in its sign. PBEsol came within 15% on average of ten activation volumes of diffusion in Cu, Ag, Au and Al, but those are mostly the vacancy's formation. Five interstitials' anisotropies at rest in bcc metals came within 4% on average, though four were measured only as one range. No compound or saddle's anisotropy was checked. The k-mesh suits the barrier and the migration volume, in which its error mostly cancels, but is coarse for each state's own relaxation volume and dipole. ", "definitions": "Strain and stress are positive in tension. The conventional cell's a lies along x and its b in the plane of x and y, and tensors are listed as xx, yy, zz, yz, xz and xy. The elastic dipole is minus the formation energy's slope in the strain, with the atoms' chemical potentials fixed. The relaxation volume is that energy's slope in the pressure, where 1 Å³ is 6.24 meV/GPa. It's the crystal's change of volume at a fixed number of sites. An atom's listed neighbours are only its nearest, and may leave out bonds that are over about a tenth longer. So these volumes and the series leave out the new site that a vacancy's atom may take elsewhere, which its formation volume and enthalpy would include. The barrier is the saddle's energy over the lowest form's, which needn't lie beside it, and leaves out the defect's formation. The migration dipole is the saddle's less the mean over the lowest form's orientations, and a positive migration volume means that pressure raises the barrier. Under biaxial strain the crystal is a film on the named plane with a free face, and under uniaxial stress a bar along the named direction with free sides, both by linear elasticity. Slopes are for the printed orientation under each equivalent plane or direction. The series takes at each sign the one that lowers the energy most, as if the defect could turn, and does so for the form and the saddle separately, so it gives the easiest copy of this hop, which needn't be enough for long-range travel. The barrier's slopes hold only while a strain splits the lowest form's orientations by less than kT.", "notes": [], "host_crystal": {"space_group": "Im-3m", "a_b_c_Å": {"PBEsol": [3.154, 3.154, 3.154], "r²SCAN": [3.169, 3.169, 3.169], "RPBE": [3.197, 3.197, 3.197]}, "volume_per_atom_Å3": {"PBEsol": 15.69, "r²SCAN": 15.91, "RPBE": 16.34}, "bulk_modulus_GPa": {"PBEsol": 322, "r²SCAN": 319, "RPBE": 293}, "elastic_constants_in_PBEsol_GPa": {"C11": 549, "C12": 209, "C44": 149}}, "lowest_form": {"structure_in_PBEsol": {"point_group_within_0.04_Å": "3m", "in_words": "One Ru has 7 W at 2.70 to 2.73 Å, and lies on a site of W, which in the perfect crystal has 8 neighbours at a mean 2.73 Å. A site of W, which in the perfect crystal has 8 neighbours at a mean 2.73 Å, is empty, with 7 W at 2.69 to 2.71 Å and 1 Ru at 2.73 Å from its middle.", "nearest_atoms_Å": ["Ru -0.79 -0.79 0.79", "W 2.33 -0.77 0.77", "W -0.77 2.33 0.77", "W -0.77 -0.77 -2.33", "W -2.35 -2.35 2.35", "W 2.35 2.35 -2.35", "W 2.35 -0.78 -2.35", "W 2.35 2.35 0.78", "W -0.78 2.35 -2.35", "W -2.34 0.79 -0.79", "W 0.79 0.79 2.34", "W 0.79 -2.34 -0.79", "W -2.36 -2.36 -0.80", "W 0.80 -2.36 2.36", "W -2.36 0.80 2.36"]}, "Bader_charges_and_volumes_in_PBEsol": "Ru -0.65 e and 17.2 Å³", "elastic_dipole_eV": {"PBEsol": [-15.3, -15.3, -15.3, 0.2, 0.2, -0.2], "r²SCAN": [-15.2, -15.2, -15.2, 0.2, 0.2, -0.2], "RPBE": [-13.7, -13.7, -13.7, 0.2, 0.2, -0.2]}, "relaxation_volume_Å3": {"PBEsol": -7.6, "r²SCAN": -7.7, "RPBE": -7.5}}, "saddle": {"structure_in_PBEsol": {"point_group_within_0.04_Å": "m", "in_words": "One Ru has 8 W at 2.64 to 2.81 Å, and lies on a site of W, which in the perfect crystal has 8 neighbours at a mean 2.73 Å. A site of W, which in the perfect crystal has 8 neighbours at a mean 2.73 Å, is empty, with 1 W at 1.59 Å, 6 W at 2.65 to 2.74 Å and 1 Ru at 2.76 Å from its middle. The host's other largest moves are W by 1.15 Å.", "nearest_atoms_Å": ["Ru -0.81 -0.79 0.79", "W 1.68 -0.16 0.16", "W -0.71 2.29 0.77", "W -0.71 -0.77 -2.29", "W 2.37 2.32 -2.32", "W -2.32 0.79 -0.79", "W -2.34 -2.37 -0.79", "W -2.34 -2.37 2.37", "W -0.76 2.35 -2.35", "W -2.34 0.79 2.37", "W 0.84 -2.32 2.32", "W 2.40 -0.80 -2.36", "W 2.40 2.36 0.80", "W 0.80 0.81 2.43", "W 0.80 -2.43 -0.81"]}, "Bader_charges_and_volumes_in_PBEsol": "Ru -0.72 e and 16.5 Å³", "elastic_dipole_eV": {"PBEsol": [-13.3, -15.4, -15.4, 3.4, -2.1, 2.1], "r²SCAN": [-12.8, -15.0, -15.0, 3.4, -2.1, 2.1], "RPBE": [-11.5, -13.4, -13.4, 3.2, -1.9, 1.9]}, "relaxation_volume_Å3": {"PBEsol": -7.3, "r²SCAN": -7.2, "RPBE": -7.0}}, "hop": {"largest_moves_between_its_ends": "W by (-1.5, 1.6, -1.6) Å", "barrier_eV": {"PBEsol": 1.66, "r²SCAN": 1.85, "RPBE": 1.62}, "migration_dipole_eV": {"PBEsol": [2.0, -0.1, -0.1, 3.4, -2.1, 2.1], "r²SCAN": [2.5, 0.2, 0.2, 3.4, -2.1, 2.1], "RPBE": [2.2, 0.3, 0.3, 3.2, -1.9, 1.9]}, "migration_volume_Å3": {"PBEsol": 0.3, "r²SCAN": 0.5, "RPBE": 0.5}, "slopes_of_the_barrier": {"meV_per_%_of_biaxial_strain": {"(1 1 0), (1 0 -1)": {"PBEsol": 38, "r²SCAN": 33, "RPBE": 29}, "(1 -1 0), (1 0 1)": {"PBEsol": -39, "r²SCAN": -43, "RPBE": -39}, "(0 1 -1)": {"PBEsol": -82, "r²SCAN": -87, "RPBE": -80}, "(0 1 1)": {"PBEsol": 42, "r²SCAN": 37, "RPBE": 35}}, "meV_per_%_of_strain_under_uniaxial_stress": {"[1 0 0]": {"PBEsol": -21, "r²SCAN": -24, "RPBE": -20}, "[0 1 0], [0 0 1]": {"PBEsol": 7, "r²SCAN": 5, "RPBE": 4}}}, "classical_rates_with_an_assumed_prefactor_of_1e13_per_s": {"at_400_°C": {"log10_of_hops_per_s": {"PBEsol": 0.6, "r²SCAN": -0.8, "RPBE": 0.8}, "factor_at_1_GPa_of_pressure": {"PBEsol": 0.97, "r²SCAN": 0.95, "RPBE": 0.95}, "range_of_the_methods_in_decades": 1.7}}}, "agreement_of_the_methods": "Each of the defect's volumes and slopes has 3 methods. Of the 7 that aren't close to zero, they agree on every sign, and their range is a median 10% of the largest size.", "series_in_PBEsol": {"hydrostatic_pressure": {"volume_change_%": [-1.5, 0.0, 1.5], "pressure_GPa": [5.0, 0.0, -4.67], "lowest_form": {"mean_distance_from_Ru_to_its_7_nearest_W_Å": [2.706, 2.719, 2.733], "mean_distance_from_an_empty_site_of_W_to_its_neighbours_Å": [2.683, 2.701, 2.72]}, "saddle": {"mean_distance_from_Ru_to_its_8_nearest_W_Å": [2.71, 2.724, 2.738], "mean_distance_from_an_empty_site_of_W_to_its_neighbours_Å": [2.548, 2.563, 2.579]}, "barrier_eV": [1.668, 1.66, 1.65]}, "biaxial_strain_on_(1 1 0)_unless_another_is_named": {"strain_%": [-2.0, -1.0, 0.0, 1.0, 2.0], "stress_GPa": [-12.59, -5.97, 0.0, 5.35, 10.14], "volume_change_per_unit_strain": 1.17, "lowest_form": {"plane": ["(1 -1 0)", "(1 -1 0)", null, "(1 1 0)", "(1 1 0)"], "mean_distance_from_Ru_to_its_7_nearest_W_Å": [2.705, 2.712, 2.719, 2.733, 2.747], "mean_distance_from_an_empty_site_of_W_to_its_neighbours_Å": [2.672, 2.687, 2.701, 2.715, 2.728]}, "saddle": {"plane": ["(0 1 1)", "(0 1 1)", null, "(0 1 -1)", "(0 1 -1)"], "mean_distance_from_Ru_to_its_8_nearest_W_Å": [2.7, 2.712, 2.724, 2.736, 2.75], "mean_distance_from_an_empty_site_of_W_to_its_neighbours_Å": [2.536, 2.549, 2.563, 2.574, 2.586]}, "barrier_eV": [1.56, 1.617, 1.66, 1.578, 1.496]}, "uniaxial_stress_along_[1 0 0]_unless_another_is_named": {"strain_%": [-1.0, 0.0, 1.0], "stress_GPa": [-4.45, 0.0, 4.21], "volume_change_per_unit_strain": 0.45, "lowest_form": {"mean_distance_from_Ru_to_its_7_nearest_W_Å": [2.715, 2.719, 2.724], "mean_distance_from_an_empty_site_of_W_to_its_neighbours_Å": [2.696, 2.701, 2.707]}, "saddle": {"direction": ["[0 1 0]", null, "[1 0 0]"], "mean_distance_from_Ru_to_its_8_nearest_W_Å": [2.721, 2.724, 2.73], "mean_distance_from_an_empty_site_of_W_to_its_neighbours_Å": [2.559, 2.563, 2.568]}, "barrier_eV": [1.645, 1.66, 1.632]}}, "run_times": ["PBEsol relaxation and search for lower states of the perfect supercell, in the DFT code (128 atoms): 61 s on 32 vCPUs (AMD EPYC).", "PBEsol relaxation and search for lower states, in the DFT code (127 atoms): 840 s on 32 vCPUs (AMD EPYC 9755).", "PBEsol relaxations and searches for lower states under strain of the perfect supercell, in the DFT code, 7 runs (128 atoms): 158 to 738 s each on 32 vCPUs (AMD EPYC, Intel Xeon).", "PBEsol relaxations and searches for lower states under strain, in the DFT code, 3 runs (127 atoms): 3,069 to 4,306 s each on 32 vCPUs (AMD EPYC, AMD EPYC 9755).", "PBEsol saddle search, in the DFT code (127 atoms): 1,489 s on 32 vCPUs (AMD EPYC 9755).", "PBEsol saddle search and search for lower states, in the DFT code (127 atoms): 1,620 s on 32 vCPUs (AMD EPYC 9755).", "PBEsol saddle searches and searches for lower states under strain, in the DFT code, 3 runs (127 atoms): 1,414 to 6,135 s each on 32 vCPUs (Intel Xeon).", "PBEsol saddle searches and searches for lower states under strain, in the DFT code, in which at least one calculation stopped for want of memory (127 atoms): 772 s on 32 vCPUs (Intel Xeon).", "r²SCAN relaxation and search for lower states of the perfect supercell, in the DFT code (128 atoms): 78 s on 32 vCPUs (AMD EPYC).", "r²SCAN relaxation and search for lower states, in the DFT code (127 atoms): 650 s on 32 vCPUs (AMD EPYC).", "r²SCAN saddle search and search for lower states, in the DFT code (127 atoms): 2,937 s on 32 vCPUs (AMD EPYC 9755).", "RPBE relaxation and search for lower states of the perfect supercell, in the DFT code (128 atoms): 65 s on 32 vCPUs (AMD EPYC).", "RPBE relaxation and search for lower states, in the DFT code (127 atoms): 918 s on 32 vCPUs (Intel Xeon).", "RPBE saddle search and search for lower states, in the DFT code (127 atoms): 1,596 s on 32 vCPUs (AMD EPYC 9755)."]}